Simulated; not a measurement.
{"formula": "Hf3Zr3MnTe2", "space_group": "P-62m", "property": "plasma frequency and Fermi velocity", "method": {"name": "r²SCAN", "program": "The DFT code and BoltzTraP2 26.3.1", "known_error": "In our tests on 28 metals, its plasma frequencies missed the measured ones by 13% in the median and were mostly too high, most of all in the magnets Fe and FeSn, at 1.7 and 2.6 times the measured."}, "notes": ["BoltzTraP2 interpolated the bands from 120 irreducible k-points. The sums over the Fermi surface are at 300 K, without spin–orbit coupling. The plasma frequency is Drude's, unscreened. All electrons are taken to have one mean free path λ, which isn't calculated. Correlations that make electrons heavier are left out.", "These are the figures of the magnetic order that is given, and can change much with that order.", "The remaining notes are on the crystal's structure and ground state.", "r²SCAN can give a metal moments that are too large, or that the real one lacks, and can choose the wrong order."], "caution": "The crystal's structure or ground state is in some doubt; see the notes after the results.", "structure": {"cell": {"a": 7.752, "c": 3.655}, "sites": [["Hf", "3f", 0.4022, 0, 0], ["Zr", "3g", 0.7564, 0, 0.5], ["Mn", "1a", 0, 0, 0], ["Te", "2d", "1/3", "2/3", 0.5]], "relaxed_in": "r²SCAN", "starting_structure": "a calculated one from the Open Quantum Materials Database"}, "values": {"plasma_frequency_eV": 2.68, "rms_fermi_velocity_1e5_m_per_s": 3.31, "resistivity_times_mean_free_path_1e-16_ohm_m2": 24.4, "lowest_plasma_frequency_eV": 1.49, "highest_plasma_frequency_eV": 4.13, "resistivity_times_mean_free_path_along_best_axis_1e-16_ohm_m2": 10.7, "resistivity_times_mean_free_path_along_worst_axis_1e-16_ohm_m2": 68.4, "spin_polarisation_of_current_percent": 36}, "ground_state": {"method": "r²SCAN", "program": "dft", "energy_above_hull_meV_per_atom": 99, "magnetic_order": "ferromagnetic"}, "notes_on_the_results": {"notes": ["The plasma frequency is 1.49 eV in the ab plane and 4.13 along c, with a root mean square of 2.68.", "The resistivity times λ is 68.4 × 10⁻¹⁶ Ω m² in the ab plane and 10.7 along c, with a harmonic mean of 24.4.", "The mean plasma frequency is 2.21 eV for the majority spin and 1.51 eV for the minority spin, which add in squares. In these sums the two spins have 0.29 and 0.24 states per eV and atom, with root-mean-square velocities of 3.67 and 2.80 × 10⁵ m/s. With one relaxation time, the current's spin polarisation is 36%, in favour of the majority spin.", "The remaining notes are on the crystal's structure and ground state.", "Another structure of this formula, one from OQMD in space group P-62m too but with its atoms arranged differently, lies 94 meV per atom below the crystal."]}, "run_times": {"this_property": ["r²SCAN single point with band energies, 3 runs (9 atoms, 672 k-points, spin-polarised): from 29 s (bands at 49 k-points) to 2.3 min (bands at 320 k-points) on 16 vCPUs (Intel Xeon), summing to 3.7 min.", "BoltzTraP2, band interpolation and Boltzmann transport, 2 runs (9 atoms, 17 bands): 4 s (120 irreducible k-points) and 5 s (49 irreducible k-points) on 4 vCPUs (AMD EPYC).", "Together these used 60 vCPU-minutes."]}}